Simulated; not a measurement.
{"formula": "MnICl", "space_group": "P2_1/c", "property": "refractive index and optical absorption", "method": {"name": "r²SCAN+U+rVV10 by independent particles, moved to HSE06's gap, without excitons, local fields, phonons or spin–orbit coupling", "program": "dft", "known_error": "We have no test on magnets, and in our tests on 54 other crystals with direct gaps over 1.2 eV, it missed the refractive index measured below the gap by 3% on average."}, "notes": ["In a magnet one shift for all transitions is crude, and those within an ion's own shell, which colour many such crystals, are missing. Local fields would lower the index and the absorption most for light polarised perpendicular to its layers. In our tests on four layered semiconductors, that index less the one within the layers was 0.2 to 0.6 too high, so a large birefringence may be half the real one, and a small one many times too small or of the wrong sign. If p, d or f levels of I form a band edge, spin–orbit coupling mixes them, which can brighten a weak or forbidden transition, though not one that parity forbids, and can shrink the spread between polarisations.", "Spin–orbit coupling, which is left out, narrows the band gap by an estimated 0.08 eV, and may move the onsets by as much.", "The onsets share the error of HSE06's gap. We have no test on such magnets, and in our tests on 44 magnetic insulators of 3d metals HSE06 missed the measured gap by 0.7 eV on average.", "The remaining notes are on the crystal's structure and ground state.", "In our tests on five chlorides and bromides, the gap in r²SCAN with a U was up to 1.5 eV too narrow.", "r²SCAN+U+rVV10 can choose the wrong magnetic order, or give one to a crystal that really has none."], "values": {"refractive_index_at_long_wavelengths": 1.99, "electronic_permittivity": 3.96, "refractive_index_at_589_nm": 2.05, "refractive_index_at_589_nm_by_polarisation": {"nearly perpendicular to the bc plane": 2.02, "along b": 2.05, "at 7° from c": 2.07}, "birefringence_at_long_wavelengths": 0.039, "birefringence_at_589_nm": 0.045, "abbe_number": 24, "onset_of_direct_absorption_at_1_per_μm_eV": 4.51, "onset_above_band_gap_eV": 0.8, "onset_of_direct_absorption_at_10_per_μm_eV": 4.83, "direct_absorption_at_589_nm_per_μm": 0, "efficiency_of_an_ideal_solar_cell_0.5_μm_thick_by_direct_absorption_percent": 0.0}, "structure": {"cell": {"a": 6.739, "b": 7.774, "c": 6.783, "beta": 96.7}, "sites": [["Mn", "4e", 0.0067, 0.1255, 0.2403], ["I", "4e", 0.2687, 0.1141, 0.6127], ["Cl", "4e", 0.1886, 0.6325, 0.6064]], "relaxed_in": "r²SCAN+U+rVV10 (U = 1.7 eV on Mn)", "starting_structure": "a calculated one from the Alexandria database"}, "ground_state": {"method": "r²SCAN+U+rVV10", "program": "dft", "energy_above_hull_meV_per_atom": 19, "magnetic_order": "antiferromagnetic"}, "notes_on_the_results": {"notes": ["Every transition is moved up by 0.54 eV, which makes the least direct gap 3.73 eV, as in HSE06. The band gap in HSE06 is 3.71 eV, and without phonons nothing is absorbed between the two.", "The transition across r²SCAN+U+rVV10's least direct gap is forbidden or nearly so: its Kane energy 2|p|²/m is under 0.01 eV. The first transition at that point whose mean Kane energy is 1 eV or more lies 1.27 eV higher.", "Direct absorption that is under 1 per μm, but can still matter in a thick piece, begins at the least direct gap of 3.73 eV.", "Some polarisation reaches 1 per μm at 4.06 eV, and at 4.60 eV all of them do, a spread of 0.54 eV. The first polarisation lies nearly perpendicular to the bc plane and the last along b, 90° apart. In between, the strongest absorption falls back to 0.90 per μm, at 4.12 eV.", "Up to 11 eV, the mean ε₂, smoothed by 0.1 eV, has peaks of 4.2 at 5.8 eV and 5.8 at 8.6 eV."]}, "run_times": {"this_property": ["HSE06 single point with band energies (24 atoms, 12 k-points, bands at 8 k-points, spin-polarised): 80 s on 32 vCPUs (Intel Xeon).", "r²SCAN+U+rVV10 single point with independent-particle optics (24 atoms, 64 k-points, 32-point k-mesh for the optics, 320 bands, k·p interpolation between the k-points, spin-polarised): 3.4 min on 16 vCPUs (Intel Xeon).", "r²SCAN+U+rVV10 single point with independent-particle optics (24 atoms, 64 k-points, 1 k-point for the optics, 92 empty bands, spin-polarised): 74 s on 16 vCPUs (Intel Xeon).", "Together these used 1.9 vCPU-hours."]}}